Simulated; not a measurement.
{"formula": "Y2Ni3Al", "space_group": "P6_3/mmc", "property": "orbital make-up of the electronic states", "method": {"name": "r²SCAN, with Löwdin's projections of the states", "program": "our DFT code", "known_error": "In our tests on 61 crystals, our DFT code and VASP agreed within 0.05 eV on a centre and 1 point on a share nine times in ten, but another choice of orbitals often changes a share by 10 to 60% of itself, and typically moves a centre by 0.1 eV, or by 0.3 for an early metal's d and 0.7 for a metal's p."}, "notes": ["Our DFT code projects the states on free atoms' orbitals, made orthogonal by Löwdin's method, and our own script averages over energy, so counts and shares are approximate.", "A shell's centre is the mean energy of the middle 80% of its filled states, over all its element's atoms, and its marks are the means around their 10% and 90% points. Its count includes its share of the bonds, so a formally empty shell has one too.", "Energies are from the Fermi level, and states are counted down to −12 eV, or −17 for Y 4d and Al 3p. A shell may have gaps between its marks, so its centre is a mean and needn't be a level. Weight in a distant band can pull a mark far out, and the centre too.", "Densities of states are of both spins, and are converged to about 5%, except beside narrow peaks and in dips. Those at the Fermi level are averaged over about 0.1 eV, so beside a steep edge they take in its tail.", "The rest of the states lies in shells that aren't named, such as most elements' outer s, or in no orbital, as between the atoms. Most metals' empty p shells aren't projected on, so their neighbours' counts and shares take in part of that weight.", "The d shell of Y is wide enough to take in part of the neighbours' states, so its weight in the filled states and at the Fermi level can be too high."], "values": {"filled_shells": {"Y 4d": {"electrons_per_atom": 2.3, "centre_eV": -2.35, "lower_mark_eV": -4.8, "upper_mark_eV": -0.5}, "Ni 3d": {"electrons_per_atom": 8.8, "centre_eV": -1.97, "lower_mark_eV": -3.0, "upper_mark_eV": -1.0}, "Al 3p": {"electrons_per_atom": 2.5, "centre_eV": -2.83, "lower_mark_eV": -5.2, "upper_mark_eV": -0.4}}, "states_at_the_fermi_level_per_eV_per_atom": 0.72, "mean_states_per_eV_per_atom_in_ranges_from_the_fermi_level": {"−1.5 to 0 eV": 1.15, "−0.3 to 0 eV": 0.67, "0 to 0.3 eV": 0.7, "0 to 1.5 eV": 0.77}, "shares_at_the_fermi_level_percent": {"Ni 3d": 38, "Y 4d": 30, "Al 3p": 20, "the rest": 12}, "states_at_the_fermi_level_per_eV_per_atom_of_its_element": {"Y 4d": 0.64, "Ni 3d": 0.54, "Al 3p": 0.87}}, "structure": {"cell": {"a": 5.278, "c": 8.047}, "sites": [["Y", "4f", "1/3", "2/3", 0.0598], ["Ni", "6h", 0.8324, 0.6648, 0.25], ["Al", "2a", 0, 0, 0]], "relaxed_in": "r²SCAN", "starting_structure": "a calculated one from the Alexandria database"}, "ground_state": {"method": "r²SCAN", "program": "our DFT code", "energy_above_hull_meV_per_atom": 42, "magnetic_order": "none"}, "notes_on_the_results": {"notes": ["Within 1.5 eV of the Fermi level the density of states, per eV and atom and averaged over about 0.1 eV, is highest (2.88) at −1.30 eV. It stays above half of that from −2.73 to −1.07 eV, which reaches beyond those 1.5 eV. Within 1.5 eV of the Fermi level it is lowest (0.47) at −0.40 eV."]}, "run_times": {"this_property": ["Our DFT code, r²SCAN single point with density of states (12 atoms, 320 k-points, 1,800-point k-mesh for the density of states): 17 s on 16 vCPUs (AMD EPYC)."]}}